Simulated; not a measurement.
{"material": "amorphous Dy₀.₉Hf₀.₁O₁.₅₅ on GaP", "family": "amorphous insulators on silicon, germanium and other cubic channels", "design": {"channel": "GaP", "host": "Dy", "guest": "Hf", "share": 0.1, "nitrogen": 0}, "what": "one periodic stack of partly crystallised Dy₀.₉Hf₀.₁O₁.₅₅ and GaP(001), with two interfaces", "formula": "Dy40Ga48Hf4O80P40", "method": "A stack is periodic, with two abrupt interfaces on GaP(001), and has no native oxide, interlayer, hydrogen or fixed charge. Both of the channel's faces end in Ga. The insulator has just enough extra anions to take the electrons of the faces' cut bonds. The insulator was melted and quenched between the faces by the learned potential PET-MAD, with every mass set to 25 u, under restraints that keep the channel whole, its back bonds free of anions, the anions apart and the film unpolarised. Then r²SCAN relaxed it for up to about eight steps at one k-point, with the channel's inner planes held, and lined up the two sides by the potentials at their atoms. The insulator's edges are medians over 6 cells of the glass alone, which PET-MAD quenched and r²SCAN relaxed. They are from PBE0 with 1/ε∞ of exact exchange, in one snapshot of PET-MAD's zero-point and 300 K vibrations. The channel's edges are HSE06's at r²SCAN's lattice, with the valence edge raised as spin–orbit coupling raises r²SCAN's. The code is our DFT code, but for the channel's lattice and spin–orbit shift and the glass's ε∞, which are VASP's.", "check_against_measurements": {"summary": "This method failed its check, against internal photoemission from one group on 12 channels and photoemission from seven groups on silicon. Between channels, a change in the insulator's conduction edge over the channel's valence edge was 0.68 eV off (root mean square), where 0.5 was allowed and predicting no change gives 0.70. A change of insulator was 0.69 eV off for electrons, against 0.64, and 0.87 for holes, against 0.92. Without silica, both were about twice as far off as predicting no change. Against internal photoemission, the conduction edges of insulators other than silica lay 0.5 eV too low on silicon, on average, and 0.5 eV too high on germanium. Barriers for holes were 0.7 eV too high on average, and Al₂O₃'s and HfO₂'s on silicon 0.9 to 2.3 eV too high. Nine of the alloy channels weren't compared, SiGe among them. The channel's gap, which the barrier for electrons subtracts, is unchecked, as are the density, the permittivity and the bonds.", "properties": {}}, "known_limit": "Where our DFT code holds a lanthanide's 4f shell in the core, it uses pslibrary's PAW files with an added f projector. That projector was set by agreement with VASP, so a repeat in VASP isn't wholly independent.", "caveats": ["The potential feels no long-range field, and it sets where the ions near the interface end up, and so the interface's dipole. Melting eight pairs again in r²SCAN moved their mean barriers by up to 0.7 eV, and the standard errors leave that out.", "A stack has a gap if r²SCAN gives it over 0.3 eV at its one k-point. The others are averaged in, and the mean is unsound if they are the majority.", "The learned potential treated Dy as Y. DFT has Dy with its 4f shell in the core, so the edges leave out any 4f levels.", "By our own rule, a cell is partly crystallised if its cations' strongest Bragg peak is over half a perfect crystal's. Glassy ones have 0.15 to 0.4 of it, and some lie between.", "The hybrid's gaps of these glasses can miss those of real films by about 2 eV either way. Silica's is 9.9 eV against a measured 8.9 (Afanas'ev and Stesmans, 2000)."], "this_stack": {"electron_barrier_ev": 1.082, "hole_barrier_ev": 2.211, "r2scan_gap_at_one_k_point_ev": 2.35}, "mean_of_all_stacks": {"electron_barrier_ev": 1.141, "hole_barrier_ev": 2.152, "percent_with_a_gap": 100.0}, "partly_crystallised": true, "strongest_bragg_peak_of_the_cations": 0.561, "mean_atom_of_the_channel_faces": {"bonds_to_insulator_anions": 2.062, "bonds_to_insulator_cations": 0.0, "bonds_along_the_face": 0.0, "share_with_under_four_bonds": 0.0}, "largest_force_left_ev_angstrom": 0.051, "quench_ps": 13.8, "structure_from_learned_potential": {"lattice_angstrom": [[10.9, 0.0, 0.0], [0.0, 10.9, 0.0], [0.0, 0.0, 30.72]], "sites_fractional": [["Ga", 0.9719, 0.9984, 0.4552], ["Ga", 0.2705, 0.2629, 0.4467], ["Ga", 0.9499, 0.4701, 0.4415], ["Ga", 0.2984, 0.7746, 0.4496], ["Ga", 0.5104, 0.0045, 0.4406], ["Ga", 0.7297, 0.2358, 0.443], ["Ga", 0.5068, 0.4728, 0.4458], ["Ga", 0.774, 0.7598, 0.4411], ["P", 0.1187, 0.371, 0.4048], ["P", 0.3734, 0.1259, 0.3995], ["P", 0.1287, 0.8782, 0.4099], ["P", 0.3883, 0.624, 0.4037], ["P", 0.6242, 0.3679, 0.3963], ["P", 0.8711, 0.1196, 0.4019], ["P", 0.6313, 0.873, 0.3991], ["P", 0.8756, 0.6227, 0.3962], ["Ga", 0.9984, 0.2463, 0.3569], ["Ga", 0.2443, 0.9973, 0.3577], ["Ga", 0.0106, 0.7549, 0.3574], ["Ga", 0.2501, 0.5033, 0.3585], ["Ga", 0.4959, 0.247, 0.3535], ["Ga", 0.7513, 0.0001, 0.3547], ["Ga", 0.5016, 0.7488, 0.3555], ["Ga", 0.7471, 0.4993, 0.3533], ["P", 0.125, 0.125, 0.3105], ["P", 0.375, 0.375, 0.3105], ["P", 0.125, 0.625, 0.3105], ["P", 0.375, 0.875, 0.3105], ["P", 0.625, 0.125, 0.3105], ["P", 0.875, 0.375, 0.3105], ["P", 0.625, 0.625, 0.3105], ["P", 0.875, 0.875, 0.3105], ["Ga", 0.0, 0.0, 0.2661], ["Ga", 0.25, 0.25, 0.2661], ["Ga", 0.0, 0.5, 0.2661], ["Ga", 0.25, 0.75, 0.2661], ["Ga", 0.5, 0.0, 0.2661], ["Ga", 0.75, 0.25, 0.2661], ["Ga", 0.5, 0.5, 0.2661], ["Ga", 0.75, 0.75, 0.2661], ["P", 0.125, 0.375, 0.2218], ["P", 0.375, 0.125, 0.2218], ["P", 0.125, 0.875, 0.2218], ["P", 0.375, 0.625, 0.2218], ["P", 0.625, 0.375, 0.2218], ["P", 0.875, 0.125, 0.2218], ["P", 0.625, 0.875, 0.2218], ["P", 0.875, 0.625, 0.2218], ["Ga", 0.0, 0.25, 0.1774], ["Ga", 0.25, 0.0, 0.1774], ["Ga", 0.0, 0.75, 0.1774], ["Ga", 0.25, 0.5, 0.1774], ["Ga", 0.5, 0.25, 0.1774], ["Ga", 0.75, 0.0, 0.1774], ["Ga", 0.5, 0.75, 0.1774], ["Ga", 0.75, 0.5, 0.1774], ["P", 0.125, 0.125, 0.1331], ["P", 0.375, 0.375, 0.1331], ["P", 0.125, 0.625, 0.1331], ["P", 0.375, 0.875, 0.1331], ["P", 0.625, 0.125, 0.1331], ["P", 0.875, 0.375, 0.1331], ["P", 0.625, 0.625, 0.1331], ["P", 0.875, 0.875, 0.1331], ["Ga", 0.0028, 0.0035, 0.0885], ["Ga", 0.2466, 0.2534, 0.0867], ["Ga", 0.0036, 0.4977, 0.0885], ["Ga", 0.2518, 0.749, 0.0868], ["Ga", 0.5003, 0.0001, 0.0894], ["Ga", 0.7453, 0.258, 0.0876], ["Ga", 0.4992, 0.4977, 0.0846], ["Ga", 0.7503, 0.7476, 0.089], ["P", 0.1267, 0.3827, 0.0397], ["P", 0.3833, 0.1238, 0.0403], ["P", 0.1314, 0.8848, 0.0426], ["P", 0.3716, 0.6242, 0.0385], ["P", 0.635, 0.3848, 0.0368], ["P", 0.8777, 0.1335, 0.0462], ["P", 0.6285, 0.8784, 0.0452], ["P", 0.8793, 0.6261, 0.0454], ["Ga", 0.9739, 0.2703, 0.9984], ["Ga", 0.2791, 0.9691, 0.9941], ["Ga", 0.9897, 0.7677, 0.0037], ["Ga", 0.2214, 0.5644, 0.9822], ["Ga", 0.5389, 0.2287, 0.9954], ["Ga", 0.7588, 0.0068, 0.0044], ["Ga", 0.4993, 0.7651, 0.0003], ["Ga", 0.7919, 0.5009, 0.9909], ["O", 0.7276, 0.6771, 0.4901], ["Hf", 0.2619, 0.6012, 0.6415], ["O", 0.4118, 0.8942, 0.4743], ["Dy", 0.0925, 0.6521, 0.5422], ["O", 0.008, 0.0881, 0.5035], ["O", 0.1984, 0.4257, 0.9445], ["Dy", 0.064, 0.7386, 0.7296], ["Dy", 0.0236, 0.5214, 0.8052], ["O", 0.6721, 0.3766, 0.881], ["Dy", 0.4532, 0.1788, 0.5271], ["Dy", 0.0952, 0.0392, 0.6961], ["O", 0.5712, 0.7501, 0.9455], ["Dy", 0.618, 0.3542, 0.8134], ["Dy", 0.8893, 0.5323, 0.6261], ["O", 0.5742, 0.1549, 0.8527], ["O", 0.0193, 0.9977, 0.8302], ["O", 0.4511, 0.9825, 0.7394], ["Dy", 0.0625, 0.3372, 0.8937], ["Dy", 0.7539, 0.8551, 0.7151], ["Dy", 0.1062, 0.3627, 0.7138], ["O", 0.5994, 0.1335, 0.4716], ["O", 0.0768, 0.7259, 0.8087], ["O", 0.8698, 0.7317, 0.7577], ["Dy", 0.7383, 0.5716, 0.7405], ["O", 0.8853, 0.6843, 0.5681], ["Dy", 0.3793, 0.5054, 0.5333], ["O", 0.1892, 0.477, 0.5496], ["O", 0.2444, 0.4226, 0.6616], ["O", 0.5699, 0.4871, 0.5017], ["Hf", 0.4142, 0.7669, 0.9064], ["O", 0.291, 0.4526, 0.7592], ["Dy", 0.2226, 0.8947, 0.8109], ["O", 0.379, 0.8542, 0.9704], ["Dy", 0.9898, 0.0161, 0.9039], ["O", 0.0822, 0.6317, 0.6209], ["O", 0.1616, 0.9128, 0.7443], ["O", 0.9141, 0.2066, 0.8745], ["O", 0.9855, 0.5181, 0.877], ["O", 0.7954, 0.9983, 0.9017], ["O", 0.2614, 0.0519, 0.9418], ["O", 0.8064, 0.9316, 0.5967], ["O", 0.4941, 0.8958, 0.8659], ["O", 0.4678, 0.6341, 0.8616], ["O", 0.274, 0.095, 0.6622], ["O", 0.8756, 0.8878, 0.9793], ["Dy", 0.9425, 0.1711, 0.8032], ["Dy", 0.4637, 0.4268, 0.7151], ["Dy", 0.1191, 0.6779, 0.8942], ["O", 0.052, 0.1923, 0.9511], ["Hf", 0.3856, 0.1355, 0.7131], ["O", 0.9644, 0.8111, 0.8934], ["Dy", 0.6014, 0.3223, 0.6167], ["O", 0.3146, 0.0732, 0.8231], ["Dy", 0.7627, 0.8244, 0.5376], ["O", 0.1311, 0.8461, 0.5632], ["O", 0.5778, 0.8084, 0.5675], ["O", 0.9071, 0.3825, 0.568], ["O", 0.2794, 0.6942, 0.5034], ["O", 0.5437, 0.519, 0.775], ["O", 0.9632, 0.8715, 0.6874], ["O", 0.4245, 0.3419, 0.5741], ["Dy", 0.6518, 0.0158, 0.6279], ["Dy", 0.598, 0.0705, 0.7856], ["O", 0.832, 0.3589, 0.4698], ["O", 0.6984, 0.0495, 0.7044], ["Dy", 0.2809, 0.2695, 0.8069], ["O", 0.0311, 0.5321, 0.7345], ["O", 0.9754, 0.1824, 0.7282], ["O", 0.6859, 0.5016, 0.5946], ["O", 0.23, 0.2002, 0.7382], ["Dy", 0.98, 0.8468, 0.6168], ["O", 0.4252, 0.3913, 0.8351], ["Dy", 0.7615, 0.805, 0.9241], ["O", 0.4517, 0.5946, 0.6722], ["Dy", 0.3849, 0.8338, 0.5472], ["O", 0.9883, 0.5291, 0.4959], ["O", 0.125, 0.236, 0.5811], ["O", 0.4599, 0.2617, 0.6679], ["Dy", 0.4308, 0.7886, 0.7146], ["O", 0.0901, 0.6697, 0.9679], ["O", 0.372, 0.7408, 0.7851], ["Dy", 0.2903, 0.2624, 0.6203], ["O", 0.0767, 0.3215, 0.8108], ["O", 0.9563, 0.3599, 0.6623], ["O", 0.6562, 0.1183, 0.9707], ["O", 0.2509, 0.8279, 0.8804], ["O", 0.5743, 0.8478, 0.6631], ["Dy", 0.7207, 0.1872, 0.9028], ["O", 0.7741, 0.6553, 0.6683], ["Dy", 0.7701, 0.5046, 0.5238], ["Dy", 0.0692, 0.3397, 0.5229], ["O", 0.7223, 0.9183, 0.7925], ["O", 0.7814, 0.6071, 0.9451], ["O", 0.316, 0.6215, 0.9321], ["O", 0.7525, 0.202, 0.6371], ["O", 0.4454, 0.2771, 0.9467], ["O", 0.3682, 0.6521, 0.5898], ["O", 0.8074, 0.4847, 0.8034], ["O", 0.481, 0.2414, 0.7596], ["Dy", 0.7811, 0.2326, 0.7084], ["O", 0.6114, 0.7357, 0.7444], ["O", 0.349, 0.0292, 0.5572], ["O", 0.0379, 0.0402, 0.6228], ["O", 0.2426, 0.7241, 0.687], ["O", 0.377, 0.3811, 0.4699], ["O", 0.8617, 0.8782, 0.4739], ["Dy", 0.3732, 0.4407, 0.9006], ["O", 0.2562, 0.2609, 0.8853], ["O", 0.7484, 0.2101, 0.7823], ["O", 0.2243, 0.5313, 0.8481], ["O", 0.5754, 0.1481, 0.581], ["O", 0.67, 0.4048, 0.7019], ["O", 0.8714, 0.368, 0.9652], ["Dy", 0.7876, 0.5319, 0.879], ["Dy", 0.5935, 0.6747, 0.6265], ["Dy", 0.8941, 0.829, 0.8222], ["O", 0.2384, 0.2066, 0.502], ["Dy", 0.9384, 0.2222, 0.6116], ["O", 0.7415, 0.7213, 0.8566], ["Dy", 0.4003, 0.0822, 0.8844], ["Dy", 0.58, 0.7687, 0.8163], ["Hf", 0.3664, 0.5604, 0.8063], ["Dy", 0.1472, 0.0471, 0.5521], ["Dy", 0.2488, 0.2377, 0.9663]]}, "structure_after_r2scan": {"lattice_angstrom": [[10.9, 0.0, 0.0], [0.0, 10.9, 0.0], [0.0, 0.0, 30.72]], "sites_fractional": [["Ga", 0.9675, 0.9994, 0.4564], ["Ga", 0.2659, 0.2647, 0.4474], ["Ga", 0.9464, 0.4695, 0.4424], ["Ga", 0.2962, 0.7737, 0.4498], ["Ga", 0.5077, 0.0047, 0.441], ["Ga", 0.7261, 0.2356, 0.4437], ["Ga", 0.5036, 0.4726, 0.4463], ["Ga", 0.7716, 0.7601, 0.4417], ["P", 0.1152, 0.3713, 0.4049], ["P", 0.3711, 0.1271, 0.4001], ["P", 0.1268, 0.8784, 0.4106], ["P", 0.3869, 0.6241, 0.4038], ["P", 0.6223, 0.3684, 0.3965], ["P", 0.8687, 0.1196, 0.4023], ["P", 0.6294, 0.8734, 0.3994], ["P", 0.8741, 0.6229, 0.3966], ["Ga", 0.9972, 0.2457, 0.357], ["Ga", 0.2436, 0.9969, 0.358], ["Ga", 0.0099, 0.7543, 0.3578], ["Ga", 0.2488, 0.5024, 0.3588], ["Ga", 0.4951, 0.2464, 0.3538], ["Ga", 0.7504, 0.9993, 0.3548], ["Ga", 0.5007, 0.7483, 0.3556], ["Ga", 0.7467, 0.4989, 0.3536], ["P", 0.125, 0.125, 0.3105], ["P", 0.375, 0.375, 0.3105], ["P", 0.125, 0.625, 0.3105], ["P", 0.375, 0.875, 0.3105], ["P", 0.625, 0.125, 0.3105], ["P", 0.875, 0.375, 0.3105], ["P", 0.625, 0.625, 0.3105], ["P", 0.875, 0.875, 0.3105], ["Ga", 0.0, 0.0, 0.2661], ["Ga", 0.25, 0.25, 0.2661], ["Ga", 0.0, 0.5, 0.2661], ["Ga", 0.25, 0.75, 0.2661], ["Ga", 0.5, 0.0, 0.2661], ["Ga", 0.75, 0.25, 0.2661], ["Ga", 0.5, 0.5, 0.2661], ["Ga", 0.75, 0.75, 0.2661], ["P", 0.125, 0.375, 0.2218], ["P", 0.375, 0.125, 0.2218], ["P", 0.125, 0.875, 0.2218], ["P", 0.375, 0.625, 0.2218], ["P", 0.625, 0.375, 0.2218], ["P", 0.875, 0.125, 0.2218], ["P", 0.625, 0.875, 0.2218], ["P", 0.875, 0.625, 0.2218], ["Ga", 0.0, 0.25, 0.1774], ["Ga", 0.25, 0.0, 0.1774], ["Ga", 0.0, 0.75, 0.1774], ["Ga", 0.25, 0.5, 0.1774], ["Ga", 0.5, 0.25, 0.1774], ["Ga", 0.75, 0.0, 0.1774], ["Ga", 0.5, 0.75, 0.1774], ["Ga", 0.75, 0.5, 0.1774], ["P", 0.125, 0.125, 0.1331], ["P", 0.375, 0.375, 0.1331], ["P", 0.125, 0.625, 0.1331], ["P", 0.375, 0.875, 0.1331], ["P", 0.625, 0.125, 0.1331], ["P", 0.875, 0.375, 0.1331], ["P", 0.625, 0.625, 0.1331], ["P", 0.875, 0.875, 0.1331], ["Ga", 0.0029, 0.0024, 0.0885], ["Ga", 0.248, 0.2528, 0.0862], ["Ga", 0.003, 0.4976, 0.0883], ["Ga", 0.2519, 0.7482, 0.0865], ["Ga", 0.5003, 0.9997, 0.0888], ["Ga", 0.7459, 0.2568, 0.0874], ["Ga", 0.4991, 0.4972, 0.0847], ["Ga", 0.7494, 0.7479, 0.0889], ["P", 0.1251, 0.3807, 0.0392], ["P", 0.3814, 0.1226, 0.04], ["P", 0.1296, 0.8833, 0.0422], ["P", 0.3687, 0.6193, 0.0387], ["P", 0.6343, 0.3825, 0.0367], ["P", 0.8766, 0.1307, 0.0459], ["P", 0.6266, 0.8759, 0.0443], ["P", 0.8766, 0.6247, 0.0454], ["Ga", 0.9733, 0.2655, 0.9975], ["Ga", 0.2786, 0.9675, 0.9937], ["Ga", 0.9862, 0.7664, 0.0035], ["Ga", 0.2129, 0.5539, 0.9831], ["Ga", 0.5355, 0.2278, 0.9947], ["Ga", 0.7563, 0.0054, 0.0033], ["Ga", 0.4951, 0.7587, 0.0004], ["Ga", 0.7913, 0.4961, 0.9909], ["O", 0.7246, 0.6759, 0.4901], ["Hf", 0.2542, 0.6032, 0.6417], ["O", 0.4101, 0.8926, 0.4744], ["Dy", 0.0876, 0.6491, 0.5433], ["O", 0.0027, 0.0899, 0.5047], ["O", 0.1883, 0.4201, 0.9432], ["Dy", 0.0531, 0.7364, 0.7298], ["Dy", 0.0145, 0.517, 0.8054], ["O", 0.6623, 0.3717, 0.8799], ["Dy", 0.4457, 0.1782, 0.5268], ["Dy", 0.0854, 0.0383, 0.6963], ["O", 0.5635, 0.7428, 0.9452], ["Dy", 0.6079, 0.3501, 0.8125], ["Dy", 0.8799, 0.5299, 0.6262], ["O", 0.5672, 0.1505, 0.8489], ["O", 0.0072, 0.9914, 0.8306], ["O", 0.4407, 0.9851, 0.7362], ["Dy", 0.0531, 0.3312, 0.8935], ["Dy", 0.7455, 0.8517, 0.7138], ["Dy", 0.0981, 0.3614, 0.7131], ["O", 0.5946, 0.1346, 0.4722], ["O", 0.0657, 0.7212, 0.8071], ["O", 0.8589, 0.7306, 0.7571], ["Dy", 0.7278, 0.5716, 0.7413], ["O", 0.8762, 0.6802, 0.5684], ["Dy", 0.3744, 0.5065, 0.5329], ["O", 0.1855, 0.4725, 0.5506], ["O", 0.2354, 0.4251, 0.662], ["O", 0.5669, 0.4844, 0.5023], ["Hf", 0.4026, 0.7607, 0.9074], ["O", 0.2805, 0.4526, 0.7588], ["Dy", 0.2107, 0.8874, 0.8115], ["O", 0.3721, 0.846, 0.9716], ["Dy", 0.9769, 0.0095, 0.9041], ["O", 0.0731, 0.6298, 0.6209], ["O", 0.1504, 0.911, 0.7446], ["O", 0.9029, 0.1993, 0.8746], ["O", 0.9748, 0.5118, 0.8771], ["O", 0.7835, 0.9914, 0.9015], ["O", 0.2669, 0.0466, 0.9405], ["O", 0.7955, 0.9266, 0.5988], ["O", 0.4814, 0.8913, 0.867], ["O", 0.4589, 0.6303, 0.8617], ["O", 0.2586, 0.1045, 0.6612], ["O", 0.8738, 0.8868, 0.9779], ["Dy", 0.9344, 0.1662, 0.8033], ["Dy", 0.4544, 0.4278, 0.7149], ["Dy", 0.1091, 0.6685, 0.8957], ["O", 0.048, 0.1831, 0.9504], ["Hf", 0.3739, 0.1394, 0.7119], ["O", 0.9549, 0.8034, 0.8934], ["Dy", 0.5928, 0.3215, 0.6166], ["O", 0.2988, 0.0684, 0.8227], ["Dy", 0.7567, 0.8225, 0.5381], ["O", 0.1191, 0.8443, 0.5635], ["O", 0.5718, 0.8032, 0.5672], ["O", 0.9006, 0.3811, 0.5684], ["O", 0.2752, 0.693, 0.5035], ["O", 0.5345, 0.5174, 0.7747], ["O", 0.954, 0.8708, 0.6877], ["O", 0.4197, 0.3417, 0.5734], ["Dy", 0.6435, 0.0167, 0.6288], ["Dy", 0.5972, 0.07, 0.7791], ["O", 0.8281, 0.3586, 0.4706], ["O", 0.691, 0.0519, 0.7069], ["Dy", 0.271, 0.2663, 0.807], ["O", 0.0174, 0.528, 0.7342], ["O", 0.9691, 0.1815, 0.7288], ["O", 0.6807, 0.5006, 0.5953], ["O", 0.22, 0.2001, 0.7387], ["Dy", 0.9709, 0.8439, 0.6172], ["O", 0.4155, 0.3885, 0.8342], ["Dy", 0.7533, 0.7983, 0.9247], ["O", 0.4435, 0.5959, 0.6718], ["Dy", 0.3807, 0.8327, 0.5466], ["O", 0.9847, 0.5271, 0.4969], ["O", 0.115, 0.234, 0.5815], ["O", 0.4505, 0.2645, 0.6668], ["Dy", 0.4221, 0.7888, 0.7147], ["O", 0.0847, 0.6643, 0.9689], ["O", 0.3628, 0.7396, 0.7851], ["Dy", 0.28, 0.2701, 0.6191], ["O", 0.0674, 0.3163, 0.8129], ["O", 0.9459, 0.3531, 0.6621], ["O", 0.6538, 0.1187, 0.9702], ["O", 0.2391, 0.8175, 0.8807], ["O", 0.569, 0.8478, 0.6637], ["Dy", 0.7089, 0.1806, 0.9007], ["O", 0.7655, 0.6566, 0.6684], ["Dy", 0.7654, 0.5042, 0.5242], ["Dy", 0.0631, 0.3364, 0.5229], ["O", 0.7128, 0.915, 0.7926], ["O", 0.7765, 0.602, 0.9453], ["O", 0.3092, 0.6139, 0.9335], ["O", 0.7425, 0.1993, 0.6376], ["O", 0.443, 0.2791, 0.9463], ["O", 0.3573, 0.6537, 0.5895], ["O", 0.7995, 0.4854, 0.8037], ["O", 0.4703, 0.2423, 0.7581], ["Dy", 0.7787, 0.2372, 0.7076], ["O", 0.6013, 0.7352, 0.7446], ["O", 0.3416, 0.0273, 0.5564], ["O", 0.0284, 0.037, 0.6223], ["O", 0.2333, 0.7253, 0.687], ["O", 0.3724, 0.3829, 0.47], ["O", 0.857, 0.8794, 0.4747], ["Dy", 0.3667, 0.4363, 0.9005], ["O", 0.2506, 0.2571, 0.8855], ["O", 0.7431, 0.2124, 0.7808], ["O", 0.2142, 0.5284, 0.8479], ["O", 0.569, 0.1466, 0.5806], ["O", 0.6617, 0.4059, 0.7017], ["O", 0.8741, 0.3665, 0.9649], ["Dy", 0.7774, 0.5279, 0.8786], ["Dy", 0.5881, 0.6744, 0.6269], ["Dy", 0.8833, 0.8241, 0.8224], ["O", 0.2335, 0.2088, 0.5027], ["Dy", 0.9279, 0.2186, 0.6105], ["O", 0.7307, 0.7182, 0.857], ["Dy", 0.3954, 0.0766, 0.8815], ["Dy", 0.5694, 0.7687, 0.8173], ["Hf", 0.3571, 0.5581, 0.8065], ["Dy", 0.1399, 0.0446, 0.5538], ["Dy", 0.2462, 0.2315, 0.9636]]}, "definitions": "The barrier for holes is the channel's valence edge less the insulator's, and that for electrons is the insulator's conduction edge less the channel's. By our own rule, the glass's valence edge passes over one filled level for every 20 anions, which in oxides usually puts it 0.2 to 0.7 eV under the highest, and with nitrogen can put it further. Its conduction edge passes over up to as many empty levels that are spread over fewer than ten atoms.", "run_times": ["r²SCAN and HSE06 on the channel's crystal in our DFT code (8 atoms): 15 s on 16 vCPUs (AMD EPYC).", "melt, quench and vibrations of the glass with PET-MAD, 6 runs (97 atoms): 1,335 to 1,439 s each on 4 vCPUs (AMD EPYC).", "r²SCAN relaxation of the glass in our DFT code, 6 runs (97 atoms): 155 to 1,156 s each on 16 vCPUs (AMD EPYC, Intel Xeon).", "levels of the glass in our DFT code, once with HSE06 and twice with dielectric-dependent PBE0, 6 runs (97 atoms): 269 to 826 s each on 16 vCPUs (AMD EPYC, Intel Xeon).", "melt and quench of the insulator on the channel with PET-MAD, 10 runs (212 atoms): 507 to 1,205 s each on 16 vCPUs (AMD EPYC, Intel Xeon).", "r²SCAN relaxation of the stack in our DFT code, 10 runs (212 atoms): 209 to 507 s each on 16 vCPUs (AMD EPYC, Intel Xeon)."]}